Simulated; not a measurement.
{"formula": "CeAsSe", "space_group": "Pnma", "property": "magnetic ground state among collinear orders", "method": {"name": "r²SCAN", "program": "dft", "known_error": "On compounds of Ce, Yb and the actinides in our tests, it told rightly whether a magnet has a net moment or is an antiferromagnet in 29 of 41, and gave moments to 30 of 43 that have no magnetic order. Its competing phases and elements may have used any of our builds. Put on one zero, their energies agreed within 0.13 meV per atom in nine of ten, but about one magnetic run in fifty ended in another state."}, "notes": ["The moments are spins alone, and a site's is that within a sphere whose radius is about 0.4 of its atom's shortest bond.", "A label such as Ce1 counts that element's sites, in the structure's order.", "The polarisation is averaged over about 0.1 eV.", "r²SCAN leaves the 4f electron of trivalent Ce at the Fermi level, which can make an insulator a metal. A partly filled 4f shell has several states in r²SCAN, and a calculation can end in one that is up to 0.1 eV per atom above the lowest.", "r²SCAN can give a metal moments that are too large, or that the real one lacks, and can choose the wrong order.", "The moment on Ce is the spin alone, without the orbital moment, which opposes the spin and is usually larger."], "caution": "Some of these results are doubtful; see the notes after them.", "values": {"magnetic_order": "ferromagnetic", "kind_of_order_is_decided_in_this_method": false, "net_moment_μB_per_formula_unit": 0.97, "magnetisation_T": 0.15, "site_moments_μB": {"Ce1": 0.97, "Ce2": 0.93}, "spin_polarisation_at_fermi_level_percent": 85, "list_of_orders": [{"order": "spins opposed in 1/4 of the Ce1–Ce2 pairs at 4.11 Å, half of the Ce2–Ce2 pairs at 4.75 Å, 1/4 of the Ce1–Ce2 pairs at 4.84 Å, none of the Ce1–Ce1 pairs at 5.78 Å, none of the Ce2–Ce2 pairs at 5.78 Å and none of the Ce1–Ce1 pairs at 5.83 Å", "energy_meV_per_magnetic_atom": -27}, {"order": "spins opposed in none of the Ce1–Ce2 pairs at 4.11 Å, half of the Ce2–Ce2 pairs at 4.75 Å, half of the Ce1–Ce2 pairs at 4.84 Å, none of the Ce1–Ce1 pairs at 5.78 Å, none of the Ce2–Ce2 pairs at 5.78 Å and none of the Ce1–Ce1 pairs at 5.83 Å", "energy_meV_per_magnetic_atom": -26}, {"order": "parallel spins with another filling of the orbitals", "energy_meV_per_magnetic_atom": -26}, {"order": "spins opposed in half of the Ce1–Ce2 pairs at 4.11 Å, half of the Ce2–Ce2 pairs at 4.75 Å, half of the Ce1–Ce2 pairs at 4.84 Å, all of the Ce1–Ce1 pairs at 5.78 Å, all of the Ce2–Ce2 pairs at 5.78 Å and all of the Ce1–Ce1 pairs at 5.83 Å", "energy_meV_per_magnetic_atom": -19.8}, {"order": "parallel spins", "energy_meV_per_magnetic_atom": 0}]}, "structure": {"cell": {"a": 5.815, "b": 5.791, "c": 17.806}, "sites": [["Ce", "4c", 0.0103, 0.25, 0.1374], ["Ce", "4c", 0.4884, 0.25, 0.856], ["As", "8d", 0.2139, 0.0335, 0.5018], ["Se", "4c", 0.008, 0.25, 0.3126], ["Se", "4c", 0.4915, 0.25, 0.6825]], "relaxed_in": "r²SCAN", "starting_structure": "a measured one from the Crystallography Open Database"}, "ground_state": {"method": "r²SCAN", "program": "dft", "energy_above_hull_meV_per_atom": 0}, "notes_on_the_results": {"notes": ["By their coarse meshes of k-points, the list's energies can be several meV off.", "The magnetic order is undecided, since the lowest states are too close to rank with confidence. One of them has opposed spins and no net moment, and the values are for another. The pairs that Se bridges at over 140° are Ce–Se–Ce at 5.79 Å (149 to 150°) and 5.82 Å (146 to 153°).", "This is the lowest state found from 56 collinear starts. The list's distances and energies, per Ce, are from rougher runs with fewer k-points, on the structure relaxed from parallel spins. With the two compared states relaxed and with the full k-points, the best other state (spins opposed in half of the Ce1–Ce2 pairs at 4.11 Å, half of Ce2–Ce2 at 4.75 Å, all of Ce1–Ce2 at 4.84 Å, none of Ce1–Ce1 at 5.78 Å, none of Ce2–Ce2 at 5.78 Å and none of Ce1–Ce1 at 5.83 Å) lies 2.4 meV per Ce higher. The list leaves out further states, from −26 up.", "It isn't a half-metal: the minority spin has a gap of 0.48 eV, but the Fermi level lies 0.30 eV above it."]}}